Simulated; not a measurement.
{"formula": "CaBiO(PO4)", "space_group": "P-1", "property": "dielectric response", "method": {"name": "r²SCAN perturbation theory, at 0 K", "program": "dft", "known_error": "In our tests of r²SCAN on salts of Pb or Bi, without spin–orbit coupling, the static permittivity was typically 17% from the measured one and up to 68% (12 crystals), and no electronic permittivity under 10 was compared with a measurement."}, "notes": ["The indices and the reflectance, at normal incidence, hold well below the gap and above the vibrations, and the polarisability is by Clausius and Mossotti's relation. A single permittivity is a mean over directions, and the single index and the reflectance follow from the mean electronic permittivity. The principal indices are listed lowest first, and the birefringence is their spread.", "Tensors have x along a and y in the plane of a and b, and a Born tensor is that of the atom at its site's listed position, with a row for each direction of the field. An element's sites are numbered in the structure's order.", "The listed frequencies are harmonic, at Γ and transverse, with each degenerate set given once. Stability away from Γ wasn't calculated.", "The remaining notes are on the crystal's structure and ground state.", "With spin–orbit coupling a gap in r²SCAN is usually too narrow, so it needn't be nearer the real one than the gap without."], "structure": {"cell": {"a": 5.569, "b": 6.676, "c": 6.923, "alpha": 106.25, "beta": 108.14, "gamma": 101.09}, "sites": [["Ca", "2i", 0.1677, 0.1047, 0.3208], ["Bi", "2i", 0.3918, 0.7286, 0.9488], ["P", "2i", 0.2009, 0.6671, 0.3808], ["O", "2i", 0.0202, 0.2307, 0.6075], ["O", "2i", 0.0869, 0.4234, 0.2302], ["O", "2i", 0.2484, 0.9991, 0.9628], ["O", "2i", 0.3775, 0.8036, 0.2984], ["O", "2i", 0.39, 0.6886, 0.6078]], "relaxed_in": "r²SCAN", "starting_structure": "a guess, made by putting other elements into another crystal's structure, and relaxing or resizing it with learned potentials"}, "values": {"static_permittivity": 11.8, "electronic_permittivity": 3.52, "ionic_permittivity": 8.24, "refractive_index": 1.87, "principal_refractive_indices": [1.824, 1.875, 1.924], "birefringence": 0.101, "reflectance_below_the_gap": 0.093, "electronic_polarisability_Å3_per_formula_unit": 12.2, "static_permittivity_tensor": [[10.1, 2.6, -0.1], [2.6, 11.1, 0.3], [-0.1, 0.3, 14.1]], "electronic_permittivity_tensor": [[3.37, 0.12, 0.01], [0.12, 3.66, 0], [0.01, 0, 3.52]], "born_charges_e": [{"site": "Ca", "mean": 2.49, "tensor": [[2.8, -0.12, 0.04], [-0.18, 2.32, -0.01], [0.04, 0.01, 2.34]]}, {"site": "Bi", "mean": 3.88, "tensor": [[3.34, 0.71, -0.27], [0.89, 3.89, -0.01], [-0.28, 0.14, 4.41]]}, {"site": "P", "mean": 3.77, "tensor": [[3.23, 0.76, 0.24], [0.16, 3.95, 0.29], [0.07, -0.37, 4.13]]}, {"site": "O1", "mean": -1.77, "tensor": [[-2.11, 0.32, 0.15], [0.25, -1.73, -0.13], [0.22, 0.01, -1.48]]}, {"site": "O2", "mean": -2.02, "tensor": [[-1.84, -0.44, -0.55], [-0.37, -2.35, -0.87], [-0.47, -0.76, -1.87]]}, {"site": "O3", "mean": -2.11, "tensor": [[-2.1, -0.23, -0.25], [-0.02, -2.82, -0.32], [-0.27, -0.46, -1.42]]}, {"site": "O4", "mean": -2.1, "tensor": [[-1.87, -0.72, 0.72], [-0.61, -1.96, 0.65], [0.91, 0.71, -2.46]]}, {"site": "O5", "mean": -2.14, "tensor": [[-1.46, -0.27, -0.07], [-0.12, -1.31, 0.41], [-0.22, 0.72, -3.66]]}], "infrared_active_frequencies_cm-1": [104, 115, 131, 160, 181, 201, 214, 244, 249, 294, 397, 435, 442, 521, 539, 558, 584, 943, 961, 1031, 1052], "permittivity_that_each_adds": [1.09, 0.41, 0.2, 1.08, 0.34, 1.31, 0.68, 0.52, 0.95, 0.19, 0.2, 0.11, 0.18, 0.22, 0.09, 0.09, 0.06, 0.1, 0.17, 0.16, 0.09], "other_optical_frequencies_cm-1": [77, 87, 113, 134, 148, 173, 174, 185, 204, 231, 240, 256, 302, 403, 419, 463, 551, 561, 584, 605, 944, 964, 1014, 1069], "highest_polar_longitudinal_frequency_cm-1": 1116}, "ground_state": {"method": "r²SCAN", "program": "dft", "energy_above_hull_meV_per_atom": 0, "magnetic_order": "none"}, "notes_on_the_results": {"notes": ["Of the 8.24 that the ions add to the mean permittivity, 1.31 comes from the vibration at 201 cm⁻¹ (kinetic energy 56% O, 30% Ca and 11% P), 1.09 from that at 104 cm⁻¹ (36% Bi, 36% O, 15% Ca and 13% P) and 1.08 from that at 160 cm⁻¹ (76% O and 13% Ca). The polar vibrations' mean frequency, weighted by what each adds and taken over inverse squares, is 173 cm⁻¹.", "The lowest optical vibration's kinetic energy is 86% Bi, and the highest one's 57% O and 42% P.", "The structure's symmetry forbids piezoelectricity.", "The remaining notes are on the crystal's structure and ground state.", "Without spin–orbit coupling, a wide gap in r²SCAN of an oxide of Bi is typically within about 10% of the measured edge of absorption."]}, "run_times": {"this_property": ["r²SCAN DFPT Γ-point phonons, permittivity and Born charges with their ground state (16 atoms, 48 k-points, further k-points of its own for the field's response): 42 s on 16 vCPUs (AMD EPYC)."]}}